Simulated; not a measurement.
{"formula": "Zr2NiRhCu2In2", "space_group": "P-4m2", "property": "optical response and colour of a metal", "method": {"name": "r²SCAN", "program": "dft", "known_error": "In our tests on 21 metals, its reflectance near 633 nm missed the measured one by 4 percentage points in the median, but by 19 to 28 in copper, TiN and AuAl₂, and in an earlier test by 38 in VN."}, "notes": ["The spectrum is that of independent particles, without local fields or spin–orbit coupling. The free electrons' damping isn't calculated, but taken as 0.1 eV. The transitions between bands are smeared by 0.1 eV, and their lifetimes, which would smooth peaks and dips, are left out.", "A reflectance is a flat surface's at normal incidence, and the colour is that of its mirror reflection in daylight. They and ε are means over polarisations. The film is free-standing and has that mean ε, and the sunlight is AM1.5G. The sphere is far smaller than the wavelength, and a value for a range is a mean over photon energy. The dip is the lowest clear local minimum from 390 to 750 nm, and its place is only rough.", "r²SCAN puts the filled d bands of Cu too high, so any transitions from them begin too low, in a true metal by some tenths of an eV.", "The lowest plasmon is taken as the first energy at which ε₁ rises through zero with an ε₂ under 2, or under 5 if that zero is sharp. The strongest peak of energy loss can lie far higher. Over 8 eV ε₁ often grazes zero, so the plasmon can be many eV wide, and another zero could have counted. Its energy hasn't been tested against measurement."], "structure": {"cell": {"a": 4.509, "c": 6.413}, "sites": [["Zr", "2g", 0, 0.5, 0.2461], ["Ni", "1a", 0, 0, 0], ["Rh", "1c", 0.5, 0.5, 0.5], ["Cu", "1b", 0.5, 0.5, 0], ["Cu", "1d", 0, 0, 0.5], ["In", "2g", 0, 0.5, 0.7569]], "relaxed_in": "r²SCAN", "starting_structure": "a calculated one from the Open Quantum Materials Database"}, "values": {"unscreened_plasma_energy_of_free_electrons_eV": 3.45, "least_unscreened_plasma_energy_over_polarisations_eV": 3.37, "polarisation_of_plasmon_and_onset": "none, as they are those of the mean ε", "lowest_plasmon_eV": 13.83, "interband_onset_eV": null, "reflectance_percent": {"450 nm": 48, "550 nm": 43, "633 nm": 46, "650 nm": 46}, "permittivity_at_633_nm": {"ε1": 5.2, "ε2": 16}, "dip_in_reflectance": {"wavelength_nm": 540, "reflectance_percent": 43}, "interband_ε2": {"0.5 eV": 20, "0.75 eV": 28, "1 eV": 43, "1.25 eV": 26, "1.5 eV": 18, "2 eV": 16, "3 eV": 15, "5 eV": 11}, "colour_CIELAB": {"L*": 73, "a*": 3, "b*": -3, "C*": 4}, "sunlight_absorbed_by_an_opaque_piece_percent": 48, "daylight_through_a_10_nm_film_percent": 28, "width_of_hyperbolic_range_eV": 0.0, "absorption_of_a_small_sphere_in_water_um2_per_um3": {"400 to 700 nm": 13, "700 to 1350 nm": 6.0}, "mean_interband_ε2_from_800_to_2500_nm": 28}, "ground_state": {"method": "r²SCAN", "program": "dft", "energy_above_hull_meV_per_atom": 30, "magnetic_order": "none"}, "notes_on_the_results": {"notes": ["The free electrons' plasma energy is 3.45 eV (3.4 across c and 3.6 along c). The mean ε₁ first rises through zero at 0.61 eV, but with an ε₂ of 24 that is too damped to count as a plasmon. The lowest zero that is sharp, or has little loss, is the plasmon at 13.83 eV.", "Up to 8 eV, the mean ε₂ of the transitions between bands has a local peak of 44 at 1.0 eV. It is already over 1 at 0.3 eV, the lowest energy that is looked at, so no onset is given. A clear window, in which it stays under 1 just above the plasmon, is looked for only where the plasmon lies under 5 eV.", "At 633 nm, depending on the polarisation, it reflects 45% across c and 48% along c, a contrast of 2 points by the unrounded values.", "The absorption of a small sphere of it in water has no strong, clear peak between 0.5 and 5 eV, but rises to 51 μm² per μm³ by 5 eV. The sphere's plasmon needs ε₁ near −3.5 and a small ε₂.", "From 4.20 eV to 4.41 eV, ε₁ is negative for one polarisation and positive for another, and that is the widest of several such stretches. But to count as hyperbolic it has to be larger in size than ε₂ in both, and no such range is 0.05 eV wide. Within that stretch it comes nearest at 4.25 eV, where ε is −0.82 + 16i across c and 0.69 + 15i along c."]}, "run_times": {"this_property": ["r²SCAN single point with independent-particle optics (8 atoms, 490 k-points, 245-point k-mesh for the optics, 123 bands, k·p interpolation between the k-points): 75 s on 4 vCPUs (AMD EPYC)."]}}